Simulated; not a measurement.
{"formula": "KZrCl14", "space_group": "P1", "property": "orbital make-up of the electronic states", "method": {"name": "r²SCAN+rVV10, with Löwdin's projections of the states", "program": "our DFT code", "known_error": "In our tests on 61 crystals, our DFT code and VASP agreed within 0.05 eV on a centre and 1 point on a share nine times in ten, but another choice of orbitals often changes a share by 10 to 60% of itself, and typically moves a centre by 0.1 eV, or by 0.3 for an early metal's d and 0.7 for a metal's p."}, "notes": ["Our DFT code projects the states on free atoms' orbitals, made orthogonal by Löwdin's method, and our own script averages over energy, so counts and shares are approximate.", "A shell's centre is the mean energy of the middle 80% of its filled states, over all its element's atoms, and its marks are the means around their 10% and 90% points. Its count includes its share of the bonds, so a formally empty shell has one too.", "Energies are from the valence-band top, and states are counted down to −17 eV. A shell may have gaps between its marks, so its centre is a mean and needn't be a level. Weight in a distant band can pull a mark far out, and the centre too.", "The shares of the highest filled and the lowest empty state are means over any states that are degenerate with them. Those within 0.3 eV can differ, since a flatter band nearby can outweigh that state.", "The rest of the states lies in shells that aren't named, such as most elements' outer s, or in no orbital, as between the atoms. Most metals' empty p shells aren't projected on, so their neighbours' counts and shares take in part of that weight.", "The remaining notes are on the crystal's structure and ground state.", "Where the moments lie on non-metals, the gap in r²SCAN+rVV10 can be far narrower than a hybrid functional's.", "r²SCAN+rVV10 can choose the wrong magnetic order, or give one to a crystal that really has none."], "caution": "The crystal's structure or ground state is in some doubt; see the notes after the results.", "structure": {"cell": {"a": 7.613, "b": 8.437, "c": 8.237, "alpha": 95.85, "beta": 94.45, "gamma": 115.19}, "sites": [["K", "1a", 0, 0, 0], ["Zr", "1a", 0.2827, 0.6499, 0.8202], ["Cl", "1a", -0.0213, 0.599, 0.9658], ["Cl", "1a", 0.1244, 0.9795, 0.3756], ["Cl", "1a", 0.1139, 0.5866, 0.554], ["Cl", "1a", 0.213, 0.3406, 0.8408], ["Cl", "1a", 0.3404, 0.9638, 0.8358], ["Cl", "1a", 0.3297, 0.7147, 0.1425], ["Cl", "1a", 0.433, 0.466, 0.3063], ["Cl", "1a", 0.5081, 0.2949, 0.4154], ["Cl", "1a", 0.5859, 0.9948, 0.4919], ["Cl", "1a", 0.6154, 0.7141, 0.7927], ["Cl", "1a", 0.676, 0.1476, 0.0626], ["Cl", "1a", 0.8505, 0.7776, 0.3323], ["Cl", "1a", 0.8433, 0.1361, 0.6391], ["Cl", "1a", 0.918, 0.2807, 0.2336]], "relaxed_in": "r²SCAN+rVV10", "starting_structure": "a calculated one from the Alexandria database"}, "values": {"filled_shells": {"K 3p": {"electrons_per_atom": 6.0, "centre_eV": -11.84, "lower_mark_eV": -11.9, "upper_mark_eV": -11.8}, "Zr 4d": {"electrons_per_atom": 2.4, "centre_eV": null, "lower_mark_eV": null, "upper_mark_eV": -1.8}, "Cl 3p": {"electrons_per_atom": 5.1, "centre_eV": -2.13, "lower_mark_eV": -4.6, "upper_mark_eV": -0.4}}, "shares_within_0.3_eV_of_the_valence_band_top_percent": {"Cl 3p": 99, "the rest": 1}, "shares_within_0.3_eV_of_the_conduction_band_bottom_percent": {"Cl 3p": 98, "the rest": 2}, "shares_of_the_highest_filled_state_percent": {"Cl 3p": 100}, "shares_of_the_lowest_empty_state_percent": {"Cl 3p": 98, "the rest": 2}, "other_spins_edge_below_the_valence_band_top_eV": 0.02, "other_spins_edge_above_the_conduction_band_bottom_eV": 2.24, "top_and_bottom_have_opposite_spins": false}, "ground_state": {"method": "r²SCAN+rVV10", "program": "our DFT code", "energy_above_hull_meV_per_atom": 82, "magnetic_order": "ferromagnetic", "kind_of_order_is_decided_in_this_method": false}, "notes_on_the_results": {"notes": ["Part of Zr 4d lies far down, among the s bands, which pull its lower mark down to −12.3 eV, and can pull its centre too, which comes out at −3.46 eV, so neither is given as a value.", "The highest energy at which K 3p holds most of the states is −11.79 eV, and the next band begins 6.05 eV above that.", "The remaining notes are on the crystal's structure and ground state.", "The crystal's relaxation moved far from the starting structure.", "The magnetic order is undecided, since the lowest states are too close to rank with confidence."]}, "run_times": {"this_property": ["Our DFT code, r²SCAN+rVV10 single point with density of states (16 atoms, 80 k-points, 448-point k-mesh for the density of states, spin-polarised): 6.7 min on 16 vCPUs (Intel Xeon)."]}}